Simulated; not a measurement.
{"formula": "YTaO4", "space_group": "C2/c", "property": "thermal expansion", "method": {"name": "the quasi-harmonic approximation to first order (Grüneisen's relation), by finite displacements in r²SCAN", "program": "The DFT code for the forces and stresses, with our own scripts for the phonons and their sums", "known_error": "In our test of r²SCAN on 31 insulators without moments, mostly simple and all bonded in three dimensions, the mean coefficient near 300 K was typically 9% from the measured one, and nine in ten were within 20%, while the seven whose axes were compared, all uniaxial, were typically 1 × 10⁻⁶/K off along an axis and 4 at worst, which a crystal that expands more may exceed."}, "notes": ["The phonons are frozen waves at 4 special wavevectors, in supercells of up to 24 atoms, with the crystal pulled and pushed by up to 0.8%.", "The modes and the stiffness are kept as at 0 K, so above 300 K a real crystal's coefficient usually rises further than these do.", "The full quasi-harmonic approximation, which lets the crystal soften as it swells, tends to overshoot in insulators. Here the full approximation takes each frequency as a straight line in the strain. In our test on seven cubic crystals, a fifth to a third of its rise over the first-order value came from that simplification.", "The listed modes are at the volume of 0 K, and their Grüneisen parameters are for pressure from all sides. A single mode's is less sure than a group's, above all at a low frequency.", "Left out are defects, melting and other changes of phase, and any anharmonicity beyond the modes' shift with strain.", "A mean coefficient is over the directions, and at one temperature unless a range is named. The bulk moduli are Reuss's bound. Those at 0 and 300 K are the static lattice's at those temperatures' volumes, so they have only the softening that comes from swelling. The modes are grouped by frequency, and their Grüneisen parameters are weighted by heat capacity. Those, the thermal pressures and any compliances are at the volume of 0 K with zero-point motion, and the mean coefficient is the thermal pressure over three times the modulus there.", "Wavevectors q are in the reciprocal axes of the conventional cell. After ≡ comes the shortest equivalent one.", "The values leave out spin–orbit coupling.", "The remaining notes are on the crystal's structure and ground state.", "In a wide-gap oxide of Ti, V, Nb, Ta, Mo or W, the gap in r²SCAN is typically 0 to 15% below the measured edge of absorption, by our tests."], "caution": "Some of these results are doubtful; see the notes after them.", "structure": {"cell": {"a": 6.99, "b": 10.966, "c": 5.06, "beta": 130.65}, "sites": [["Y", "4e", 0, 0.1314, 0.25], ["Ta", "4e", 0, 0.6018, 0.25], ["O", "8f", 0.1575, 0.2903, 0.6607], ["O", "8f", 0.2426, 0.4686, 0.2118]], "relaxed_in": "r²SCAN", "starting_structure": "a calculated one from the Materials Project"}, "values": {"mean_linear_expansion_at_300_K_1e-6_per_K": 7.9, "expansion_by_axis_at_300_K_1e-6_per_K": {"a": 17.2, "b": 9.6, "c": 8.3}, "principal_expansions_at_300_K_1e-6_per_K": [-3.5, 9.6, 17.6], "mean_linear_expansion_by_temperature_1e-6_per_K": {"100 K": 3.8, "200 K": 6.6, "300 K": 7.9, "400 K": 8.6, "500 K": 8.9, "700 K": 9.3, "1000 K": 9.5, "1300 K": null}, "mean_linear_expansion_from_300_to_1000_K_1e-6_per_K": 9.1, "fully_quasi_harmonic_expansion_at_300_K_1e-6_per_K": 8.5, "mean_gruneisen_parameter_at_300_K": 1.46, "mean_frequency_by_third_of_the_modes_cm-1": {"lowest": 146, "middle": 323, "highest": 625}, "gruneisen_parameter_by_third_of_the_modes": {"lowest": 1.7, "middle": 1.4, "highest": 1.0}, "part_of_mean_expansion_by_third_of_the_modes_1e-6_per_K": {"lowest": 3.9, "middle": 2.8, "highest": 1.2}, "thermal_pressure_at_300_K_MPa_per_K": 3.7, "zero_point_swelling_percent_of_volume": 0.63, "volume_at_300_K_Å3_per_atom": 12.39, "density_at_300_K_g_per_cm3": 7.46, "static_bulk_modulus_GPa": 161, "bulk_modulus_at_0_K_GPa": 157, "bulk_modulus_at_300_K_GPa": 153, "heat_capacity_at_constant_pressure_at_300_K_J_per_K_mol_atoms": 19.2, "specific_heat_at_300_K_J_per_g_K": 0.344, "calculated_wavevectors": [{"at": "q = (1, 0, 0) ≡ (0, 1, 0)", "percent_of_zone": 25.0, "modes_as_cm-1_and_gruneisen_parameter": [[70, 4.4], [72, 0.9], [96, 1.9], [99, 1.4], [110, 0.7], [132, 2.9], [135, 4.0], [171, 1.14], [172, 2.08], [173, 2.89], [190, 1.83], [203, 1.84], [205, -1.33], [221, 3.0], [247, 1.47], [265, 1.42], [288, 2.04], [299, 1.91], [315, -0.14], [344, 0.99], [401, 1.54], [416, 1.2], [420, 1.76], [429, 1.45], [433, 1.02], [447, 1.42], [490, 1.46], [519, 1.26], [549, 0.67], [658, 0.91], [663, 0.8], [696, 0.64], [698, 0.8], [713, 0.65], [821, 0.58], [828, 0.64]]}, {"at": "q = (1/2, 1/2, 0)", "percent_of_zone": 25.0, "modes_as_cm-1_and_gruneisen_parameter": [[83, 3.1], [87, 1.5], [107, 1.1], [124, 1.6], [127, 1.2], [145, 2.2], [164, 2.3], [170, 1.74], [176, 0.71], [190, 1.75], [199, 2.7], [215, 2.49], [218, 0.68], [230, 1.14], [235, 1.77], [282, 0.59], [284, 1.71], [310, 1.59], [321, 2.1], [346, 1.04], [375, 1.44], [379, 1.45], [413, 1.65], [420, 1.11], [444, 1.22], [455, 1.41], [477, 1.14], [493, 1.32], [612, 0.73], [636, 0.99], [641, 0.64], [645, 0.79], [719, 0.69], [757, 0.61], [813, 0.59], [817, 0.6]]}, {"at": "q = (1/2, 1/2, 1/2)", "percent_of_zone": 25.0, "modes_as_cm-1_and_gruneisen_parameter": [[75, 0.6], [95, 1.6], [112, 2.5], [124, 1.2], [135, 1.3], [150, 1.7], [165, 1.2], [171, 1.65], [185, 2.03], [186, 2.43], [189, 1.44], [208, 2.39], [235, -0.21], [249, 1.9], [258, 0.6], [279, 2.18], [317, 1.17], [322, 1.54], [322, 1.74], [347, 1.54], [364, 1.26], [377, 1.16], [384, 1.43], [434, 1.33], [454, 1.11], [462, 1.48], [477, 1.32], [488, 1.42], [601, 0.78], [610, 0.78], [654, 0.82], [658, 0.73], [679, 0.72], [796, 0.63], [796, 0.54], [834, 0.61]]}, {"at": "q = (1, 0, 1/2)", "percent_of_zone": 25.0, "modes_as_cm-1_and_gruneisen_parameter": [[95, 1.6], [95, 1.6], [116, 1.2], [116, 1.2], [126, 0.9], [126, 0.9], [148, 2.1], [148, 2.1], [200, 1.45], [200, 1.45], [230, 0.68], [230, 0.68], [235, 2.05], [235, 2.05], [251, 2.0], [251, 2.0], [334, 1.9], [334, 1.9], [357, 1.45], [357, 1.45], [361, 1.77], [361, 1.77], [417, 1.07], [417, 1.07], [458, 1.26], [458, 1.26], [479, 1.21], [479, 1.21], [604, 0.82], [604, 0.82], [645, 0.73], [645, 0.73], [727, 0.69], [727, 0.69], [817, 0.57], [817, 0.57]]}]}, "measured": ["Measured on YTaO4 (phase not stated): density 7.5 g/cm³ (Nb-activated phosphor).", "Measured: linear thermal expansion coefficient 10 10⁻⁶/K (polycrystal, 298 to 1673 K, push-rod dilatometry).", "Measured on YTaO4 (P2/c): volume 12.21 Å³/atom (diffraction).", "Measured on YTaO4 (P2/c): volume 12.25 Å³/atom (diffraction)."], "ground_state": {"method": "r²SCAN", "program": "dft", "energy_above_hull_meV_per_atom": 0, "magnetic_order": "none"}, "notes_on_the_results": {"notes": ["As a check, a set that samples the zone more coarsely (3 special wavevectors, in supercells of up to 24 atoms) gives a mean coefficient of 7.7 × 10⁻⁶/K and a mean Grüneisen parameter of 1.42, both at 300 K. In one direction the two sets' coefficients differ by up to 2.1 × 10⁻⁶/K. Both sets were chosen from the lattice alone, since none of the learned potentials could guide the choice.", "By 1300 K its length in one direction has changed by over 1.7%, beyond which this first-order theory isn't trusted. At face value, and if the crystal stays solid, its mean coefficient is 9.6 × 10⁻⁶/K at 1300 K, which isn't counted as a result.", "In the coarser set of wavevectors, the Grüneisen parameters of the groups of modes differ by up to 0.07, and their mean frequencies by up to 3%.", "Modes with a negative Grüneisen parameter cancel under 1% of what the rest adds to the mean coefficient. In the coarser set that share is 0%.", "In so low a symmetry the expansion's principal directions needn't be the cell's axes. That of the lowest coefficient lies at 82° to a, 90° to b and 48° to c, and that of the highest at 8° to a, 90° to b and 42° to c. At the rate that holds at 300 K, β changes by +0.76° for each 1000 K.", "In DFT the crystal has no imaginary mode at the wavevectors that were calculated for these numbers, at the volume that it has at rest. But in the learned potentials PET-OMAD, PET-MAD and PET-OMat, which relax the structure in place of DFT, the crystal has imaginary modes of 34i, 29i and 38i cm⁻¹ at rest or under a slight strain. None of the distortions that DFT tried, which a separate search in learned potentials chose and which were frozen in with nothing relaxed, lowers its energy by as much as 0.3 meV per atom. If it has a very soft mode after all, so few wavevectors miss what that adds.", "A separate calculation of its harmonic spectrum, by frozen waves, found no imaginary mode at its own wavevectors."]}, "run_times": {"this_property": ["The learned potential PET-OMAD, relaxation, and quasi-harmonic phonons in supercells (12-atom unit cell): 3.8 min on 4 vCPUs (AMD EPYC).", "The learned potential PET-MAD, relaxation, and quasi-harmonic phonons in supercells (12-atom unit cell): 3.4 min on 4 vCPUs (AMD EPYC).", "The learned potential PET-OMat, relaxation, and quasi-harmonic phonons in supercells (12-atom unit cell): 2.4 min on 4 vCPUs (AMD EPYC).", "The learned potential PET-MAD, search for soft phonons and shears in small supercells, with nothing relaxed (12-atom unit cell, 6 irreducible q-points): 34 s on 4 vCPUs (AMD EPYC).", "The learned potential PET-OMat, search for soft phonons and shears in small supercells, with nothing relaxed (12-atom unit cell, 6 irreducible q-points): 26 s on 4 vCPUs (AMD EPYC).", "r²SCAN single point, 79 runs: from 9 s to 31 s (both of those: 24 atoms, 48 k-points) on 16 vCPUs (Intel Xeon), summing to 21 min.", "r²SCAN single point, 488 runs: from 12 s (12 atoms, 144 k-points) to 68 s (24 atoms, 40 k-points, 538 eV cutoff) on 4 vCPUs (Intel Xeon), summing to 4.6 h.", "Together these used 25 vCPU-hours."]}}